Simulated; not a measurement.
{"formula": "NaPbMnBr5", "space_group": "C2/c", "property": "orbital make-up of the electronic states", "method": {"name": "r²SCAN+U+rVV10 (U = 1.7 eV on Mn), with Löwdin's projections of the states", "program": "our DFT code", "known_error": "In our tests on eleven compounds of Cr to Ni, VASP's U, which acts on other orbitals than our DFT code's, gave the d states 1 to 9 points more of the valence edge, in one made the lowest empty state another band's, and moved the d states' centre up by up to 0.4 eV and the anion's p down by up to 0.6 in the five where those were compared, while another choice of orbitals often changes a share by 10 to 60% of itself."}, "notes": ["Our DFT code projects the states on free atoms' orbitals, made orthogonal by Löwdin's method, and our own script averages over energy, so counts and shares are approximate.", "A shell's centre is the mean energy of the middle 80% of its filled states, over all its element's atoms, and its marks are the means around their 10% and 90% points. Its count includes its share of the bonds, so a formally empty shell has one too.", "Energies are from the valence-band top, and states are counted down to −12 eV, or −17 for Pb 6s, Pb 6p and Br 4p. A shell may have gaps between its marks, so its centre is a mean and needn't be a level. Weight in a distant band can pull a mark far out, and the centre too.", "The U lowers the filled states of the shell that it acts on and raises the empty ones, so these figures depend on its size.", "The shares of the highest filled and the lowest empty state are means over any states that are degenerate with them. Those within 0.3 eV can differ, since a flatter band nearby can outweigh that state.", "The rest of the states lies in shells that aren't named, such as most elements' outer s, or in no orbital, as between the atoms. Most metals' empty p shells aren't projected on, so their neighbours' counts and shares take in part of that weight.", "These states are calculated without spin–orbit coupling, which would split Br 4p and Pb 6p.", "The remaining notes are on the crystal's structure and ground state.", "In our tests on five chlorides and bromides, the gap in r²SCAN with a U was up to 1.5 eV too narrow.", "With spin–orbit coupling a gap in r²SCAN+U+rVV10 is usually too narrow, so it needn't be nearer the real one than the gap without.", "r²SCAN+U+rVV10 can choose the wrong magnetic order, or give one to a crystal that really has none."], "values": {"filled_shells": {"Pb 6s": {"electrons_per_atom": 2.0, "centre_eV": -6.45, "lower_mark_eV": -7.9, "upper_mark_eV": -0.6}, "Pb 6p": {"electrons_per_atom": 1.4, "centre_eV": null, "lower_mark_eV": null, "upper_mark_eV": -1.5}, "Mn 3d": {"electrons_per_atom": 5.2, "centre_eV": -3.28, "lower_mark_eV": -4.0, "upper_mark_eV": -1.1}, "Br 4p": {"electrons_per_atom": 5.5, "centre_eV": -1.86, "lower_mark_eV": -3.4, "upper_mark_eV": -0.7}}, "shares_within_0.3_eV_of_the_valence_band_top_percent": {"Br 4p": 81, "Pb 6s": 15, "Mn 3d": 3, "Pb 6p": 1, "the rest": 1}, "shares_within_0.3_eV_of_the_conduction_band_bottom_percent": {"Pb 6p": 52, "Mn 3d": 24, "Br 4p": 10, "the rest": 14}, "shares_of_the_highest_filled_state_percent": {"Br 4p": 82, "Pb 6s": 17, "Mn 3d": 1, "the rest": 1}, "shares_of_the_lowest_empty_state_percent": {"Pb 6p": 72, "Br 4p": 11, "Mn 3d": 6, "the rest": 11}}, "structure": {"cell": {"a": 9.419, "b": 12.202, "c": 10.341, "beta": 114.31}, "sites": [["Na", "4e", 0, 0.3565, 0.25], ["Pb", "4a", 0, 0, 0], ["Mn", "4e", 0, 0.678, 0.25], ["Br", "4e", 0, 0.1171, 0.25], ["Br", "8f", 0.1562, 0.2047, 0.6581], ["Br", "8f", 0.1617, 0.4504, 0.9468]], "relaxed_in": "r²SCAN+U+rVV10 (U = 1.7 eV on Mn)", "starting_structure": "a calculated one from the Alexandria database"}, "ground_state": {"method": "r²SCAN+U+rVV10", "program": "our DFT code", "energy_above_hull_meV_per_atom": 93, "magnetic_order": "antiferromagnetic"}, "notes_on_the_results": {"notes": ["Part of Pb 6p lies far down, among the s bands, which pull its lower mark down to −14.1 eV, and can pull its centre too, which comes out at −3.94 eV, so neither is given as a value."]}, "run_times": {"this_property": ["Our DFT code, r²SCAN+U+rVV10 single point with density of states (16 atoms, 48 k-points, 384-point k-mesh for the density of states, spin-polarised): 3.6 min on 16 vCPUs (Intel Xeon)."]}}